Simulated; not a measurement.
{"formula": "CaSc2TiO6", "space_group": "R3", "property": "Seebeck coefficient against doping and temperature", "of": {"carriers": "holes"}, "method": {"name": "Boltzmann equation at a constant relaxation time, on HSE06's bands with spin–orbit coupling, as our own script fitted them to its levels and r²SCAN's", "program": "The DFT code and BoltzTraP2 26.3.1", "known_error": "In our only tests with gaps over 1 eV in r²SCAN, on three oxides and TiCoSb, whose gaps reach 2.2 eV, it fell short of all 14 measured coefficients, typically by a third."}, "notes": ["BoltzTraP2 interpolated the bands from 149 k-points that symmetry leaves distinct, and misses further points near the edges by about 1 meV.", "Each mass is that of one parabolic band with as many holes and the same conductivity or Seebeck coefficient.", "The values without an axis are for grains of all orientations side by side.", "While one sign of carrier conducts, the coefficient depends on how the relaxation time changes with energy, and not on its length. The second set of values has scattering in proportion to the density of states, which in doped crystals missed measurements by more, nearly always falling short, and sometimes had the wrong sign.", "Doping only moves the Fermi level in the static crystal's bands, which is crude at 10²¹ per cm³. Phonon drag and polarons are left out, and whether the crystal can be so doped or so heated isn't calculated.", "The remaining notes are on the crystal's structure and ground state.", "In a wide-gap oxide of Ti, V, Nb, Ta, Mo or W, the gap in r²SCAN is typically 0 to 15% below the measured edge of absorption, by our tests."], "caution": "Some of these results are doubtful; see the notes after them.", "values": {"net_doping_per_cm3": [1e+18, 1e+19, 1e+20, 1e+21], "seebeck_coefficient_microvolt_per_K": {"300 K": [731, 533, 337, 156], "600 K": [819, 620, 422, 228], "900 K": [865, 666, 468, 272]}, "seebeck_coefficient_with_scattering_by_density_of_states_microvolt_per_K": {"300 K": [658, 460, 265, 89], "600 K": [756, 558, 360, 168], "900 K": [814, 616, 418, 223]}, "seebeck_coefficient_by_axis_microvolt_per_K": {"a": {"300 K": [735, 537, 340, 158], "600 K": [817, 618, 420, 226], "900 K": [860, 662, 464, 266]}, "c": {"300 K": [718, 520, 324, 150], "600 K": [826, 627, 430, 239], "900 K": [880, 682, 484, 289]}}, "conductivity_over_relaxation_time_1e18_per_ohm_m_s": {"300 K": [0.011, 0.11, 1.0, 9.1], "600 K": [0.0066, 0.066, 0.65, 6.0], "900 K": [0.0046, 0.046, 0.46, 4.4]}, "conductivity_over_relaxation_time_by_axis_1e18_per_ohm_m_s": {"a": {"300 K": [0.012, 0.12, 1.2, 11], "600 K": [0.0077, 0.077, 0.76, 7.0], "900 K": [0.0053, 0.053, 0.53, 5.0]}, "c": {"300 K": [0.0072, 0.071, 0.7, 5.7], "600 K": [0.0043, 0.043, 0.43, 3.9], "900 K": [0.0032, 0.032, 0.32, 3.1]}}, "fermi_level_below_the_valence_band_top_eV": {"300 K": [-0.16, -0.1, -0.04, 0.04], "600 K": [-0.38, -0.27, -0.15, -0.02], "900 K": [-0.63, -0.46, -0.28, -0.09]}, "conductivity_mass_in_electron_masses": {"300 K": [2.7, 2.7, 2.7, 3.1], "600 K": [4.3, 4.3, 4.3, 4.7], "900 K": [6.1, 6.1, 6.1, 6.5]}, "seebeck_mass_in_electron_masses": {"300 K": [6.3, 6.3, 6.3, 6.5], "600 K": [6.2, 6.2, 6.2, 6.1], "900 K": [5.9, 5.9, 5.9, 5.8]}, "highest_power_factor_over_relaxation_time_1e10_W_per_m_K2_s": {"300 K": 22, "600 K": 31, "900 K": 32}, "doping_at_that_power_factor_per_cm3": {"300 K": 9e+20, "600 K": 1e+21, "900 K": 1e+21}, "seebeck_coefficient_at_that_power_factor_microvolt_per_K": {"300 K": 162, "600 K": 228, "900 K": 272}, "gap_of_these_bands_eV": 5.2}, "structure": {"cell": {"a": 5.356, "c": 14.302}, "sites": [["Ca", "3a", 0, 0, 0], ["Sc", "3a", 0, 0, 0.2195], ["Sc", "3a", 0, 0, 0.7236], ["Ti", "3a", 0, 0, 0.5177], ["O", "9b", 0.0182, 0.3345, 0.1246], ["O", "9b", 0.0786, 0.7088, 0.2828]], "relaxed_in": "r²SCAN", "starting_structure": "a calculated one from the Alexandria database"}, "ground_state": {"method": "r²SCAN", "program": "dft", "energy_above_hull_meV_per_atom": 74, "magnetic_order": "none"}, "notes_on_the_results": {"notes": ["The bands are r²SCAN's, corrected by a fit to HSE06's own levels at 44 k-points. Near the edges the fit misses a point that is left out of it by about 6 meV, on average.", "The bands have a gap of 5.20 eV, against a gap of 3.91 eV in r²SCAN with spin–orbit coupling.", "Within 0.3 eV of their top, the valence bands have maxima at the zone-boundary point k = (0.5, 0, 0.5) (3 valleys), at Γ (one valley, 0.15 eV lower), at Γ (one valley, 0.19 eV lower), at the zone-boundary point k = (0, 0, 1.5) (one valley, 0.19 eV lower) and further off at other points. Here k is in the reciprocal axes of the conventional cell. Valleys with a barrier of under 15 meV between them count as one.", "The highest power factor is sought among the dopings of 10¹⁷ to 10²¹ per cm³ that give the coefficient the carriers' own sign, and leave the Fermi level within 0.5 eV of the gap. At 600 and 900 K it is still rising at one of those limits."]}, "run_times": {"this_property": ["r²SCAN+SOC single point with band energies, 4 runs (10 atoms, 98 k-points): from 9 s (bands at 10 k-points) to 39 s (bands at 105 k-points) on 16 vCPUs (Intel Xeon), summing to 85 s.", "Gaussian-process model of a hybrid's correction to the bands, 3 runs: 1 to 2 s each on 4 vCPUs (AMD EPYC), summing to 5 s.", "HSE06+SOC single point with band energies, 2 runs (10 atoms, 50 k-points, light settings): 96 s (bands at 15 k-points) and 3.4 min (bands at 19 k-points) on 16 vCPUs (Intel Xeon).", "BoltzTraP2, band interpolation and Boltzmann transport (10 atoms, 20 bands, 149 irreducible k-points): 10 s on 4 vCPUs (AMD EPYC).", "BoltzTraP2, band interpolation and search for valleys (10 atoms, 20 bands, 149 irreducible k-points): 3 s on 4 vCPUs (AMD EPYC).", "Together these used 1.7 vCPU-hours."]}}